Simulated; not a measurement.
{"series": "The ions of CoF₂₋ₙ(NH2)ₙ, in the gas", "what_changes": "the number of F ligands that NH2 replaces, n", "about": "These values are gathered from the members' own records, and the series may have further members that aren't given here. A pair of members is compared in the methods that have both. The methods disagree on it if two put it in opposite orders, each by more than any stated margin, and it's otherwise too close to tell if one is within that margin. Signs are counted likewise. A percentage is null where the mean size is within the margin. Agreement between methods doesn't show that they're right.", "quantities": [{"quantity": "the vertical ionisation energy, in eV", "methods_and_checks": ["Single points in PySCF, in a triple-zeta basis with diffuse functions (quadruple zeta for CCSD(T)), on ωB97X-D3(BJ) structures, with a shared spin–orbit shift and, unless the value is vertical, zero-point energy. A member may never have been made. The check that follows covers only the members that are marked as within it. On 24 measured vertical ionisation energies of transition metals' compounds (d⁰ and d¹⁰ halides and oxides, metallocenes and two carbonyls), ωB97M-V is off by a mean of 0.22 eV (2.3%), which passes the limit of 5% that was set beforehand, as do its trends."], "members": [{"member": "CoF2", "ωB97M-V": 11.48, "PBE0-D3(BJ)": 11.25, "r²SCAN-D4": 10.7, "B2GP-PLYP-D3(BJ)": 11.58, "CCSD(T)": 11.43}, {"member": "CoF(NH2)", "note": "In r²SCAN-D4, CoF(NH2) slid away from the electronic state that it started in.", "ωB97M-V": 9.42, "PBE0-D3(BJ)": 9.27, "r²SCAN-D4": 9.15, "B2GP-PLYP-D3(BJ)": 9.47, "CCSD(T)": 9.46}, {"member": "Co(NH2)2", "note": "In ωB97M-V, Co(NH2)2⁺ at the neutral's structure is a mixture of spins (⟨S²⟩ is 2.72, against 2.00 for a pure triplet), and no energy is corrected for that.", "ωB97M-V": 8.34, "PBE0-D3(BJ)": 8.1, "r²SCAN-D4": 7.81, "B2GP-PLYP-D3(BJ)": 8.46, "CCSD(T)": 8.27}], "agreement": {"margin": 0.05, "all methods": {"on_each_member's_sign": {"agree": 3, "disagree": 0}, "on_each_pair's_order": {"agree": 3, "disagree": 0}}, "PBE0-D3(BJ) against ωB97M-V": {"on_each_member's_sign": {"agree": 3, "disagree": 0}, "on_each_pair's_order": {"agree": 3, "disagree": 0}, "mean_difference": -0.207, "mean_absolute_difference_as_percent_of_the_mean_size": 2.1, "mean_absolute_difference_in_changes_between_members_as_percent_of_their_mean_size": 2.9}, "r²SCAN-D4 against ωB97M-V": {"on_each_member's_sign": {"agree": 3, "disagree": 0}, "on_each_pair's_order": {"agree": 3, "disagree": 0}, "mean_difference": -0.527, "mean_absolute_difference_as_percent_of_the_mean_size": 5.4, "mean_absolute_difference_in_changes_between_members_as_percent_of_their_mean_size": 16.2}, "B2GP-PLYP-D3(BJ) against ωB97M-V": {"on_each_member's_sign": {"agree": 3, "disagree": 0}, "on_each_pair's_order": {"agree": 3, "disagree": 0}, "mean_difference": 0.09, "mean_absolute_difference_as_percent_of_the_mean_size": 0.9, "mean_absolute_difference_in_changes_between_members_as_percent_of_their_mean_size": 2.2}, "CCSD(T) against ωB97M-V": {"on_each_member's_sign": {"agree": 3, "disagree": 0}, "on_each_pair's_order": {"agree": 3, "disagree": 0}, "mean_difference": -0.0267, "mean_absolute_difference_as_percent_of_the_mean_size": 0.5, "mean_absolute_difference_in_changes_between_members_as_percent_of_their_mean_size": 3.5}}}, {"quantity": "the adiabatic ionisation energy, in eV", "methods_and_checks": ["Single points in PySCF, in a triple-zeta basis with diffuse functions (quadruple zeta for CCSD(T)), on ωB97X-D3(BJ) structures, with a shared spin–orbit shift and, unless the value is vertical, zero-point energy. A member may never have been made. Each ion has the lowest form that any start reached. Other isomers weren't searched for, and may lie lower. The check that follows covers only the members that are marked as within it. On 23 measured adiabatic ionisation energies of transition metals' compounds (small oxides, carbonyls, Cp compounds and three monofluorides), ωB97M-V is off by a mean of 0.22 eV (2.9%), which passes the limit of 5% that was set beforehand, as do its trends."], "members": [{"member": "CoF2", "ωB97M-V": 11.25, "PBE0-D3(BJ)": 11.02, "r²SCAN-D4": 10.52, "B2GP-PLYP-D3(BJ)": 11.34, "CCSD(T)": 11.16}, {"member": "CoF(NH2)", "note": "The methods disagree on the spin of CoF(NH2)⁺: the triplet is lower in B2GP-PLYP-D3(BJ), by up to 0.04 eV. The relaxed CoF(NH2)⁺ is taken as the quintet in every method. In r²SCAN-D4, CoF(NH2) slid away from the electronic state that it started in.", "ωB97M-V": 9.27, "PBE0-D3(BJ)": 9.14, "r²SCAN-D4": 9.06, "B2GP-PLYP-D3(BJ)": 9.3, "CCSD(T)": 9.32}, {"member": "Co(NH2)2", "ωB97M-V": 8.14, "PBE0-D3(BJ)": 7.91, "r²SCAN-D4": 7.58, "B2GP-PLYP-D3(BJ)": 7.76, "CCSD(T)": 8.19}], "agreement": {"margin": 0.05, "all methods": {"on_each_member's_sign": {"agree": 3, "disagree": 0}, "on_each_pair's_order": {"agree": 3, "disagree": 0}}, "PBE0-D3(BJ) against ωB97M-V": {"on_each_member's_sign": {"agree": 3, "disagree": 0}, "on_each_pair's_order": {"agree": 3, "disagree": 0}, "mean_difference": -0.197, "mean_absolute_difference_as_percent_of_the_mean_size": 2.1, "mean_absolute_difference_in_changes_between_members_as_percent_of_their_mean_size": 3.2}, "r²SCAN-D4 against ωB97M-V": {"on_each_member's_sign": {"agree": 3, "disagree": 0}, "on_each_pair's_order": {"agree": 3, "disagree": 0}, "mean_difference": -0.5, "mean_absolute_difference_as_percent_of_the_mean_size": 5.2, "mean_absolute_difference_in_changes_between_members_as_percent_of_their_mean_size": 16.7}, "B2GP-PLYP-D3(BJ) against ωB97M-V": {"on_each_member's_sign": {"agree": 3, "disagree": 0}, "on_each_pair's_order": {"agree": 3, "disagree": 0}, "mean_difference": -0.0867, "mean_absolute_difference_as_percent_of_the_mean_size": 1.7, "mean_absolute_difference_in_changes_between_members_as_percent_of_their_mean_size": 15.1}, "CCSD(T) against ωB97M-V": {"on_each_member's_sign": {"agree": 3, "disagree": 0}, "on_each_pair's_order": {"agree": 3, "disagree": 0}, "mean_difference": 0.00333, "mean_absolute_difference_as_percent_of_the_mean_size": 0.7, "mean_absolute_difference_in_changes_between_members_as_percent_of_their_mean_size": 4.5}}}, {"quantity": "the adiabatic electron affinity, in eV", "methods_and_checks": ["Single points in PySCF, in a triple-zeta basis with diffuse functions (quadruple zeta for CCSD(T)), on ωB97X-D3(BJ) structures, with a shared spin–orbit shift and, unless the value is vertical, zero-point energy. A member may never have been made. Each ion has the lowest form that any start reached. Other isomers weren't searched for, and may lie lower. The check that follows covers only the members that are marked as within it. On 36 measured adiabatic electron affinities of transition metals' compounds (mostly oxides and carbonyls, with only two halides), ωB97M-V is off by a mean of 0.20 eV (9.8%), which passes the limit of 12% that was set beforehand, as do its trends."], "members": [{"member": "CoF2", "note": "In the reference determinant of CCSD(T), CoF2⁻ is a mixture of spins (⟨S²⟩ is 2.35, against 2.00 for a pure triplet), which makes CCSD(T) and B2GP-PLYP-D3(BJ) less sure.", "ωB97M-V": 1.95, "PBE0-D3(BJ)": 1.83, "r²SCAN-D4": 2.1, "B2GP-PLYP-D3(BJ)": 1.67, "CCSD(T)": 1.89}, {"member": "CoF(NH2)", "note": "In r²SCAN-D4, CoF(NH2) slid away from the electronic state that it started in. In the reference determinant of CCSD(T), CoF(NH2)⁻ is a mixture of spins (⟨S²⟩ is 2.32, against 2.00 for a pure triplet), which makes CCSD(T) and B2GP-PLYP-D3(BJ) less sure.", "ωB97M-V": 1.47, "PBE0-D3(BJ)": 1.33, "r²SCAN-D4": 1.43, "B2GP-PLYP-D3(BJ)": 1.19, "CCSD(T)": 1.45}, {"member": "Co(NH2)2", "note": "In the reference determinant of CCSD(T), Co(NH2)2⁻ is a mixture of spins (⟨S²⟩ is 2.35, against 2.00 for a pure triplet), which makes CCSD(T) and B2GP-PLYP-D3(BJ) less sure.", "ωB97M-V": 0.98, "PBE0-D3(BJ)": 0.83, "r²SCAN-D4": 1.02, "B2GP-PLYP-D3(BJ)": 0.64, "CCSD(T)": 1.0}], "agreement": {"margin": 0.05, "all methods": {"on_each_member's_sign": {"agree": 3, "disagree": 0}, "on_each_pair's_order": {"agree": 3, "disagree": 0}}, "PBE0-D3(BJ) against ωB97M-V": {"on_each_member's_sign": {"agree": 3, "disagree": 0}, "on_each_pair's_order": {"agree": 3, "disagree": 0}, "mean_difference": -0.137, "mean_absolute_difference_as_percent_of_the_mean_size": 9.3, "mean_absolute_difference_in_changes_between_members_as_percent_of_their_mean_size": 3.1}, "r²SCAN-D4 against ωB97M-V": {"on_each_member's_sign": {"agree": 3, "disagree": 0}, "on_each_pair's_order": {"agree": 3, "disagree": 0}, "mean_difference": 0.05, "mean_absolute_difference_as_percent_of_the_mean_size": 5.2, "mean_absolute_difference_in_changes_between_members_as_percent_of_their_mean_size": 19.6}, "B2GP-PLYP-D3(BJ) against ωB97M-V": {"on_each_member's_sign": {"agree": 3, "disagree": 0}, "on_each_pair's_order": {"agree": 3, "disagree": 0}, "mean_difference": -0.3, "mean_absolute_difference_as_percent_of_the_mean_size": 20.5, "mean_absolute_difference_in_changes_between_members_as_percent_of_their_mean_size": 6.2}, "CCSD(T) against ωB97M-V": {"on_each_member's_sign": {"agree": 3, "disagree": 0}, "on_each_pair's_order": {"agree": 3, "disagree": 0}, "mean_difference": -0.02, "mean_absolute_difference_as_percent_of_the_mean_size": 2.3, "mean_absolute_difference_in_changes_between_members_as_percent_of_their_mean_size": 8.2}}}, {"quantity": "the peak of the total cross section for ionisation by electrons, in Å²", "methods_and_checks": ["The binary-encounter-Bethe (BEB) model, on PySCF's Hartree–Fock orbitals with its threshold moved to DFT's ionisation energy, or on G₀W₀'s levels from ωB97X-D3(BJ). Both have core potentials beyond Ne. On 1 measured peak cross section of a transition metal's compound, BEB on Hartree–Fock's levels is off by 0.30 Å² (2.0%), but that is too few to judge."], "members": [{"member": "CoF2", "BEB on Hartree–Fock's levels": 4.99, "BEB on G₀W₀'s levels": 5.96}, {"member": "CoF(NH2)", "note": "In r²SCAN-D4, CoF(NH2) slid away from the electronic state that it started in.", "BEB on Hartree–Fock's levels": 6.48, "BEB on G₀W₀'s levels": 7.67}, {"member": "Co(NH2)2", "BEB on Hartree–Fock's levels": 8.42, "BEB on G₀W₀'s levels": 10.0}], "agreement": {"BEB on G₀W₀'s levels against BEB on Hartree–Fock's levels": {"on_each_member's_sign": {"agree": 3, "disagree": 0}, "on_each_pair's_order": {"agree": 3, "disagree": 0}, "mean_difference": 1.25, "mean_absolute_difference_as_percent_of_the_mean_size": 18.8, "mean_absolute_difference_in_changes_between_members_as_percent_of_their_mean_size": 17.8}}}, {"quantity": "the mean static electronic polarisability, in Å³", "methods_and_checks": ["ωB97M-V without its VV10 term, in PySCF, with all electrons in x2c-TZVPPall and diffuse functions. The polarisability is the electronic part alone, from the dipole in small static fields. The check that follows covers only the members that are marked as within it. On 16 measured polarisabilities (of hydrides, halides, three metallocenes and OsO4), ωB97M-V is off by a mean of 0.31 Å³ (3.6%), which passes the limit of 6% that was set beforehand, as do its trends."], "members": [{"member": "CoF2", "ωB97M-V": 3.31}, {"member": "CoF(NH2)", "note": "In r²SCAN-D4, CoF(NH2) slid away from the electronic state that it started in.", "ωB97M-V": 5.84}, {"member": "Co(NH2)2", "ωB97M-V": 7.57}]}]}